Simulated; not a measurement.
{"formula": "FrBe2F5", "space_group": "C2", "property": "relaxed structure and formation energy", "method": {"name": "r²SCAN", "program": "dft", "known_error": "On oxides and halides in our tests, it missed measured formation enthalpies by 0.07 eV per atom and volumes by 1% on average."}, "notes": ["A learned potential took the relaxation's first steps, and DFT finished it. No distortion of lower symmetry was looked for, except any that an order of spins or orbitals brings, so the crystal may be unstable against one.", "The values with spin–orbit coupling rest on a further run, with no atom moved. All the others leave it out.", "The hull is built from a list of measured and predicted phases of these elements, in the same method. Most of those were relaxed by a learned potential and then loosely by DFT, which in a few left the potential's cell as it was.", "A label such as F1 counts that element's sites, in the structure's order.", "The formation energy is relative to bcc Fr (a calculated form, as the solid has never been made), hcp Be and F₂ molecules.", "Nearly all the compounds of Fr from which the hull is built are copies of like elements' compounds, so a missing competing phase is likelier than usual.", "Francium has no stable isotope, so this crystal is radioactive.", "The gap of a halide in r²SCAN is typically 25 to 35% too narrow, by our tests.", "With spin–orbit coupling a gap in r²SCAN is usually too narrow, so it needn't be nearer the real one than the gap without."], "values": {"formation_energy_eV_per_atom": -3.417, "energy_above_hull_meV_per_atom": 10, "band_gap_eV": 7.6, "gap_is_direct": false, "least_direct_gap_eV": 7.73, "density_g_per_cm3": 4.28, "volume_Å3_per_atom": 16.31, "magnetic_order": "none", "formation_energy_with_spin_orbit_eV_per_atom": -3.417, "band_gap_with_spin_orbit_eV": 7.35, "least_direct_gap_with_spin_orbit_eV": 7.5, "dimensions_of_bonding": 3, "is_polar": true, "nearest_neighbours_Å": {"Be–F": 1.49, "Fr–F": 3.03}, "neighbours": {"Fr": "10 F (6 at 3.03 to 3.15 and 4 at 3.58 to 3.67 Å) [2 more F at 3.92 Å]", "Be": "4 F (1 at 1.49, 1 at 1.57 and 2 at 1.58 Å) [BeF₄ tetrahedron, angles 106 to 113°]", "F1": "2 Be at 1.58 Å (138° apart) and 2 Fr at 3.58 Å", "F2": "1 Be at 1.49 Å and 3 Fr (1 at 3.03, 1 at 3.09 and 1 at 3.15 Å)", "F3": "2 Be at 1.57 and 1.58 Å (138° apart) and 1 Fr at 3.67 Å"}, "shortest_distances_of_other_pairs_Å": {"Be–Be": 2.94, "Fr–Be": 3.73}, "lowest_mixture_of_other_formulas": [{"formula": "FrBeF3", "space_group": "Pnma", "share_of_atoms": 0.625, "formation_energy_eV_per_atom": -3.346, "structure_is_by_analogy": true}, {"formula": "BeF2", "space_group": "P3_121", "share_of_atoms": 0.375, "formation_energy_eV_per_atom": -3.503, "structure_is_from": "the Materials Project"}], "energy_above_that_mixture_meV_per_atom": -13}, "structure": {"cell": {"a": 8.484, "b": 4.617, "c": 6.676, "beta": 93.84}, "sites": [["Fr", "2a", 0, 0, 0], ["Be", "4c", 0.1664, 0.5946, 0.5785], ["F", "2b", 0, 0.7171, 0.5], ["F", "4c", 0.1647, 0.4836, 0.7883], ["F", "4c", 0.2142, 0.3561, 0.4269]], "relaxed_in": "r²SCAN", "before_relaxation": {"source": "a guess, made by putting other elements into another crystal's structure, with its cell estimated from like compounds, by learned potentials and a fit to DFT's volumes", "space_group": "C2", "cell": {"a": 8.456, "b": 4.728, "c": 6.515, "beta": 92.35}, "sites": [["Fr", "2a", 0, 0, 0], ["Be", "4c", 0.1653, 0.5716, 0.584], ["F", "2b", 0, 0.6975, 0.5], ["F", "4c", 0.161, 0.4862, 0.8061], ["F", "4c", 0.2068, 0.3154, 0.439]]}}, "notes_on_the_results": {"notes": ["Through its 4 F, Be shares corners with 3 Be (Be–F–Be 138°). That count leaves out Fr.", "The crystal lies 10 meV per atom above another structure of this formula, one built by analogy with a form of CsBe₂F₅, in space group P4_132. That structure has a formation energy of −3.427 eV per atom and 15.8 Å³ per atom, and is listed with 32 atoms in its primitive cell. On its own mesh of k-points, that structure's gap is 7.8 eV in r²SCAN.", "The relaxed crystal is itself among the listed phases, one built by analogy with a form of RbBe₂F₅.", "No moments survive from a start with parallel spins.", "The band gap is indirect, from the zone-boundary point k = (0.5, 0.5, −0.5) to Γ. The least direct gap lies at Γ. Here k is in the reciprocal axes of the conventional cell."]}, "run_times": {"relaxation_and_ground_state": ["The learned potential PET-MAD, first guess at the structure, which DFT may not use (8 atoms): 11 s on 4 vCPUs (AMD EPYC).", "r²SCAN single point, 3 runs (8 atoms): from 9 s (48 k-points) to 39 s (72 k-points, spin-polarised) on 4 vCPUs (Intel Xeon), summing to 84 s.", "r²SCAN relaxation (8 atoms, 72 k-points, 8 steps): 71 s on 4 vCPUs (Intel Xeon).", "r²SCAN single point with band energies, 3 runs (8 atoms, 75 k-points): from 15 s (bands at 8 k-points) to 33 s (bands at 142 k-points) on 4 vCPUs (Intel Xeon), summing to 65 s.", "r²SCAN+SOC single point with band energies (8 atoms, 48 k-points, bands at 12 k-points): 54 s on 4 vCPUs (Intel Xeon).", "r²SCAN+SOC single point with band energies (8 atoms, 48 k-points, with a search for the band edges over many further k-points): 1.8 min on 16 vCPUs (Intel Xeon).", "Together these used 48 vCPU-minutes."]}}